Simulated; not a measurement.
{"formula": "Ba2ScAlSe5", "space_group": "Cmc2_1", "property": "dielectric response", "method": {"name": "r²SCAN perturbation theory for the field, and r²SCAN+rVV10 finite displacements for the vibrations, at 0 K", "program": "dft", "known_error": "In our tests against measurements, in r²SCAN, electronic permittivities over 5, in transition metals' compounds, were typically 16% too high (12 crystals), and static ones under 20 in those compounds were 13% off (10, mostly measured at room temperature)."}, "notes": ["The indices and the reflectance, at normal incidence, hold well below the gap and above the vibrations, and the polarisability is by Clausius and Mossotti's relation. A single permittivity is a mean over directions, and the single index and the reflectance follow from the mean electronic permittivity. The principal indices are listed lowest first, and the birefringence is their spread.", "Tensors have x along a and y in the plane of a and b, and a Born tensor is that of the atom at its site's listed position, with a row for each direction of the field. An element's sites are numbered in the structure's order.", "The listed frequencies are harmonic, at Γ and transverse, with each degenerate set given once. Stability away from Γ wasn't calculated.", "The static permittivity is for a cell that keeps its shape, so it leaves out any part from a piezoelectric strain.", "The remaining notes are on the crystal's structure and ground state.", "The gap in r²SCAN+rVV10 is typically 20 to 30% too narrow, by our tests."], "structure": {"cell": {"a": 4.107, "b": 18.557, "c": 13.191}, "sites": [["Ba", "4a", 0, 0.1207, 0], ["Ba", "4a", 0, 0.1304, 0.3662], ["Sc", "4a", 0, 0.2075, 0.661], ["Al", "4a", 0, 0.4378, 0.2542], ["Se", "4a", 0, 0.0498, 0.6521], ["Se", "4a", 0, 0.2955, 0.0291], ["Se", "4a", 0, 0.3124, 0.306], ["Se", "4a", 0, 0.3462, 0.6806], ["Se", "4a", 0, 0.5, 0.4079]], "relaxed_in": "r²SCAN+rVV10", "starting_structure": "a calculated one from the Alexandria database"}, "values": {"static_permittivity": 12.9, "electronic_permittivity": 5.8, "ionic_permittivity": 7.11, "refractive_index": 2.41, "principal_refractive_indices": [2.362, 2.385, 2.476], "birefringence": 0.115, "reflectance_below_the_gap": 0.171, "electronic_polarisability_Å3_per_formula_unit": 36.9, "static_permittivity_tensor": [[14.1, 0, 0], [0, 12.0, 0], [0, 0, 12.7]], "electronic_permittivity_tensor": [[6.13, 0, 0], [0, 5.69, 0], [0, 0, 5.58]], "born_charges_e": [{"site": "Ba1", "mean": 2.67, "tensor": [[2.44, 0, 0], [0, 2.61, 0.51], [0, 0.5, 2.97]]}, {"site": "Ba2", "mean": 2.8, "tensor": [[2.63, 0, 0], [0, 2.83, -0.36], [0, 0.05, 2.96]]}, {"site": "Sc", "mean": 3.4, "tensor": [[4.52, 0, 0], [0, 3.27, -0.17], [0, -0.19, 2.4]]}, {"site": "Al", "mean": 2.37, "tensor": [[2.82, 0, 0], [0, 2.29, 0.46], [0, 0.45, 2.02]]}, {"site": "Se1", "mean": -1.99, "tensor": [[-2.59, 0, 0], [0, -2.04, -0.02], [0, 0.04, -1.33]]}, {"site": "Se2", "mean": -2.51, "tensor": [[-3.42, 0, 0], [0, -1.51, 0.12], [0, 0.05, -2.59]]}, {"site": "Se3", "mean": -2.24, "tensor": [[-2.51, 0, 0], [0, -2.1, -0.06], [0, -0.15, -2.1]]}, {"site": "Se4", "mean": -2.4, "tensor": [[-2.03, 0, 0], [0, -2.8, -0.07], [0, -0.1, -2.38]]}, {"site": "Se5", "mean": -2.12, "tensor": [[-1.86, 0, 0], [0, -2.54, -0.16], [0, -0.12, -1.96]]}], "infrared_active_frequencies_cm-1": [34, 47, 48, 60, 70, 74, 78, 78, 80, 83, 91, 92, 95, 102, 106, 118, 119, 121, 122, 122, 125, 134, 134, 136, 150, 150, 157, 157, 170, 172, 177, 188, 189, 233, 244, 244, 246, 284, 332, 333, 404, 415], "permittivity_that_each_adds": [0.56, 0.01, 0.03, 0.51, 0.53, 0.23, 0.07, 0.03, 0.34, 0.0, 0.01, 0.05, 0.01, 0.29, 0.0, 0.09, 0.0, 0.01, 0.08, 0.09, 0.04, 0.08, 0.42, 0.01, 0.37, 0.26, 0.17, 0.03, 0.0, 1.6, 0.0, 0.04, 0.01, 0.22, 0.38, 0.0, 0.02, 0.3, 0.01, 0.12, 0.08, 0.01], "other_optical_frequencies_cm-1": [59, 60, 67, 103, 112, 127, 133, 173, 283], "highest_polar_longitudinal_frequency_cm-1": 417}, "ground_state": {"method": "r²SCAN+rVV10", "program": "dft", "energy_above_hull_meV_per_atom": 9, "magnetic_order": "none"}, "notes_on_the_results": {"notes": ["Of the 7.11 that the ions add to the mean permittivity, 1.60 comes from the vibration at 172 cm⁻¹ (kinetic energy 64% Sc and 35% Se). The lowest vibration that adds 0.1 or more is at 34 cm⁻¹ (58% Se and 34% Ba), and adds 0.56. The polar vibrations' mean frequency, weighted by what each adds and taken over inverse squares, is 82 cm⁻¹.", "The lowest optical vibration's kinetic energy is 58% Se and 34% Ba, and the highest one's 83% Al and 16% Se."]}, "run_times": {"this_property": ["r²SCAN+rVV10 finite-difference Γ-point phonons with their ground state (18 atoms, 40 k-points): 5.8 min on 16 vCPUs (Intel Xeon).", "r²SCAN DFPT permittivity and Born charges with their ground state (18 atoms, 40 k-points, further k-points of its own for the field's response): 89 s on 16 vCPUs (Intel Xeon).", "Together these used 1.9 vCPU-hours."]}}